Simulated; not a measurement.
{"material": "amorphous Nb₆₅Ti₃₅ oxide", "family": "optical oxide films and glasses", "design": {"base": "Nb", "second": "Ti", "second_percent": 35, "third": null, "third_percent": 0, "fourth": null, "fourth_percent": 0}, "nominal_atomic_percent": {"Nb": 19.55, "O": 69.92, "Ti": 10.53}, "method": "One cell of this glass, which learned potentials quenched from the melt and DFT then relaxed. One cell's values scatter about the glass's. Springs kept the hot anions from pairing. So fast a quench leaves more disorder than a real glass has, and the composition may really crystallise or unmix. VASP then calculated the cells in r²SCAN+rVV10 at one k-point, without spin. A cell counts as relaxed if no force is over 0.15 eV/Å. A learned potential proposes how the ions follow a strain or a field, and directions in which it slides are pinned. That can leave one cell's modulus a fifth too high. The moduli are Voigt's averages, an upper bound. Neighbours are counted within 1.32 times the cation's usual distance to its three nearest anions, and their means are over the cations. The mean bond length averages each kind of bond's median. The formation energy is from the elements' crystals and molecules, whose runs had their own cutoff and k-meshes, with no correction. The electrons' responses are plain r²SCAN's. The spectrum is of independent electrons on a finer mesh, with the empty bands raised by HSE06's shift. Tauc's line is fitted where α is 30,000 to 200,000 per cm, and no gap is given where it ends well below the cells' lowest transitions. The index is at 633 nm, from ε∞ in a finite field, with that spectrum's dispersion.", "check_against_measurements": {"summary": "Against measurements on dense films and bulk glasses of oxides and oxynitrides, this method's mean error, and its root-mean-square error in a change, were: density 1% low and 5% (45 cases); Young's modulus 18% low and 21% (29 cases); index 1% high and 3% (34 cases); dielectric constant κ 3% low and 37% (76 cases); Tauc gap 13% low and 23% (31 cases, and 1 with no value). Over amorphous materials of all sorts, they were 1% high and 2% for 50 bond lengths, and 1% high and 13% for 53 coordination numbers. No formation energy or thermal conductivity was compared.", "properties": {"density": {"bar": "met", "least_change_taken_as_resolved": "12%"}, "Young's modulus": {"bar": "missed, with an error in a change of 21% (23% among films), against a bar of 11% and 64% for predicting no change", "least_change_taken_as_resolved": "26%"}, "refractive index": {"bar": "missed, with an error in a change of 4.1% among films, against a bar of 3.5% and 19% for predicting no change", "least_change_taken_as_resolved": "7%"}, "dielectric constant κ": {"bar": "missed, with an error in a change of 37% (45% among films), against a bar of 15% and 90% for predicting no change", "least_change_taken_as_resolved": "57%"}, "Tauc gap": {"bar": "missed, with an error in a change of 23%, against a bar of 9% and 39% for predicting no change", "least_change_taken_as_resolved": "26%"}, "mean bond length": {"bar": "missed, with an error in a change of 2.7% among films, against a bar of 2% and 22% for predicting no change", "least_change_taken_as_resolved": "4%"}, "mean coordination number": {"bar": "missed, with an error in a change of 13% (15% among films), against a bar of 10% and 69% for predicting no change", "least_change_taken_as_resolved": "17%"}}}, "atoms_in_the_cell": {"Nb": 20, "O": 72, "Ti": 11}, "density_g_per_cm3": 4.266, "youngs_modulus_gpa": 85.76, "mean_coordination": 5.71, "mean_bond_length_angstrom": 1.967, "formation_energy_ev_per_atom": -2.984, "static_dielectric_constant": 31.528, "refractive_index": 2.281, "tauc_gap_ev": 4.011, "bulk_modulus_gpa": 70.825, "shear_modulus_gpa": 33.031, "electronic_dielectric_constant": 4.903, "hse06_gap_between_levels_at_gamma_ev": 4.043, "failures": [], "structure_from_the_learned_potential": {"cubic_cell_side_angstrom": 11.132, "positions_angstrom": {"Nb": [[4.568, 0.951, 2.379], [7.709, 1.023, 1.382], [5.391, 8.495, 2.92], [3.434, 0.793, 8.451], [8.209, 2.138, 9.229], [10.058, 8.42, 6.902], [2.562, 9.126, 6.258], [10.355, 1.492, 4.416], [1.62, 3.254, 2.077], [2.253, 4.733, 9.9], [9.985, 6.858, 10.935], [5.233, 3.973, 8.51], [6.852, 10.533, 8.343], [4.343, 2.656, 5.544], [9.732, 9.99, 10.062], [7.32, 2.922, 3.937], [10.127, 5.11, 8.368], [1.777, 10.943, 0.503], [0.356, 9.296, 3.447], [1.933, 5.714, 4.543]], "O": [[8.293, 7.899, 6.554], [6.717, 1.563, 4.993], [5.282, 10.331, 3.37], [10.351, 3.839, 6.931], [2.938, 0.344, 10.224], [3.271, 8.114, 8.048], [1.443, 6.429, 9.141], [3.769, 8.021, 2.088], [5.224, 10.988, 8.932], [5.585, 4.022, 6.63], [9.105, 6.309, 1.331], [6.358, 2.288, 2.368], [3.844, 5.624, 5.322], [5.335, 3.728, 4.161], [6.999, 8.863, 4.484], [6.253, 5.521, 8.914], [4.164, 1.272, 4.267], [4.432, 8.566, 5.783], [0.835, 4.009, 8.688], [7.967, 11.008, 9.839], [6.339, 2.82, 9.42], [5.679, 6.761, 3.76], [2.736, 3.286, 5.592], [0.049, 4.609, 2.258], [10.9, 11.003, 3.403], [1.084, 7.077, 3.423], [7.518, 4.757, 4.63], [10.857, 8.344, 9.733], [8.835, 6.658, 9.176], [9.611, 6.112, 4.184], [9.865, 8.471, 2.674], [2.184, 7.162, 5.989], [3.632, 5.393, 8.161], [5.974, 0.427, 0.986], [0.421, 7.024, 0.906], [2.875, 6.097, 0.102], [1.576, 3.79, 0.244], [1.178, 1.34, 1.192], [1.246, 9.398, 1.76], [6.717, 8.452, 1.662], [2.333, 8.753, 10.688], [3.359, 10.91, 1.646], [9.2, 3.051, 4.847], [1.786, 1.585, 8.164], [10.575, 8.875, 5.23], [8.726, 3.875, 8.962], [8.71, 1.93, 2.84], [0.474, 4.932, 5.136], [4.454, 2.103, 7.514], [8.353, 2.12, 0.028], [8.941, 0.138, 5.093], [8.798, 8.555, 11.074], [8.452, 5.413, 6.981], [9.139, 10.753, 0.831], [10.494, 5.198, 10.272], [1.945, 9.602, 4.582], [2.517, 4.639, 3.066], [10.656, 6.655, 7.24], [0.583, 2.386, 3.462], [10.079, 1.628, 8.731], [5.883, 6.622, 6.555], [7.504, 1.162, 7.759], [6.517, 10.371, 6.38], [0.222, 10.783, 10.388], [3.697, 3.526, 9.702], [6.641, 8.545, 8.196], [7.805, 10.621, 2.794], [0.979, 9.103, 7.463], [3.214, 10.738, 7.041], [3.42, 2.405, 1.979], [9.374, 9.814, 8.137], [0.059, 1.454, 6.029]], "Ti": [[1.635, 8.15, 9.054], [2.313, 7.572, 0.966], [7.408, 6.648, 8.03], [5.725, 5.42, 4.944], [3.88, 6.67, 6.94], [6.307, 8.509, 6.109], [9.404, 4.857, 5.437], [10.537, 6.195, 2.593], [0.198, 2.364, 7.704], [7.326, 10.826, 4.654], [8.472, 9.202, 1.755]]}}, "structure_relaxed_by_dft": {"cubic_cell_side_angstrom": 11.125, "positions_angstrom": {"Nb": [[4.596, 0.997, 2.39], [7.723, 1.023, 1.375], [5.379, 8.51, 2.946], [3.46, 0.779, 8.457], [8.237, 2.116, 9.22], [10.046, 8.406, 6.932], [2.562, 9.119, 6.24], [10.317, 1.477, 4.4], [1.583, 3.234, 2.038], [2.241, 4.742, 9.857], [9.951, 6.861, 10.916], [5.225, 3.95, 8.511], [6.898, 10.508, 8.33], [4.323, 2.661, 5.551], [9.733, 10.003, 10.071], [7.309, 2.933, 3.946], [10.13, 5.086, 8.377], [1.815, 10.889, 0.53], [0.336, 9.252, 3.472], [1.933, 5.685, 4.539]], "O": [[8.286, 7.876, 6.526], [6.696, 1.596, 5.018], [5.327, 10.375, 3.39], [10.344, 3.822, 6.926], [2.932, 0.27, 10.186], [3.274, 8.126, 8.033], [1.464, 6.447, 9.09], [3.756, 8.026, 2.122], [5.252, 10.985, 8.884], [5.561, 4.052, 6.613], [9.072, 6.267, 1.308], [6.356, 2.287, 2.369], [3.839, 5.643, 5.324], [5.313, 3.742, 4.156], [7.008, 8.873, 4.45], [6.243, 5.502, 8.922], [4.15, 1.281, 4.283], [4.437, 8.566, 5.769], [0.839, 4.014, 8.654], [7.965, 11.041, 9.845], [6.371, 2.798, 9.385], [5.678, 6.802, 3.81], [2.715, 3.316, 5.617], [0.036, 4.596, 2.218], [10.869, 10.962, 3.422], [1.077, 7.062, 3.406], [7.505, 4.768, 4.622], [10.83, 8.335, 9.679], [8.813, 6.645, 9.191], [9.601, 6.095, 4.163], [9.844, 8.435, 2.676], [2.17, 7.168, 5.977], [3.624, 5.39, 8.169], [5.996, 0.451, 0.955], [0.378, 7.065, 0.913], [2.812, 6.095, 0.118], [1.585, 3.771, 0.211], [1.217, 1.32, 1.192], [1.255, 9.388, 1.787], [6.699, 8.458, 1.675], [2.314, 8.745, 10.715], [3.409, 10.915, 1.633], [9.169, 3.049, 4.874], [1.825, 1.622, 8.166], [10.577, 8.865, 5.255], [8.745, 3.882, 8.983], [8.7, 1.957, 2.848], [0.457, 4.933, 5.136], [4.457, 2.118, 7.507], [8.399, 2.113, 0.019], [8.886, 0.16, 5.079], [8.797, 8.563, 11.067], [8.425, 5.397, 6.98], [9.158, 10.732, 0.828], [10.58, 5.23, 10.258], [1.952, 9.582, 4.561], [2.485, 4.625, 3.049], [10.633, 6.632, 7.236], [0.52, 2.386, 3.427], [10.1, 1.609, 8.709], [5.877, 6.621, 6.567], [7.544, 1.133, 7.732], [6.524, 10.34, 6.364], [0.235, 10.764, 10.4], [3.699, 3.512, 9.696], [6.643, 8.515, 8.182], [7.827, 10.636, 2.774], [0.976, 9.099, 7.459], [3.184, 10.746, 7.038], [3.406, 2.403, 2.005], [9.297, 9.794, 8.141], [0.063, 1.435, 6.004]], "Ti": [[1.639, 8.17, 9.06], [2.281, 7.555, 1.013], [7.392, 6.622, 8.03], [5.725, 5.408, 4.957], [3.868, 6.672, 6.944], [6.328, 8.482, 6.086], [9.413, 4.858, 5.449], [10.509, 6.179, 2.57], [0.228, 2.34, 7.669], [7.265, 10.832, 4.637], [8.453, 9.186, 1.761]]}}, "run_times": ["melt and quench on the learned potential PET-MAD-S 1.6 (with VASP's single points, to correct its pressure), 5 runs (100 to 103 atoms): 4,369 to 9,290 s each on 4 vCPUs (AMD EPYC, Intel Xeon).", "r²SCAN+rVV10 relaxation in VASP, 6 runs (100 to 103 atoms): 605 to 2,819 s each on 16 vCPUs (AMD EPYC, Intel Xeon).", "r²SCAN response to a field in VASP, 4 runs (100 to 103 atoms): 2,321 to 4,018 s each on 16 vCPUs (AMD EPYC, Intel Xeon).", "r²SCAN response to a field in VASP (again, by damped steps, as the Born charges had missed their sum rule), 2 runs (103 atoms): 5,253 to 7,002 s each on 16 vCPUs (AMD EPYC).", "r²SCAN+rVV10 force constants in VASP, 4 runs (100 to 103 atoms): 694 to 1,014 s each on 16 vCPUs (AMD EPYC, Intel Xeon).", "r²SCAN+rVV10 elastic constants in VASP, 6 runs (100 to 103 atoms): 1,095 to 3,212 s each on 16 vCPUs (AMD EPYC, Intel Xeon).", "HSE06 levels in VASP, 4 runs (100 to 103 atoms): 288 to 528 s each on 16 vCPUs (AMD EPYC, Intel Xeon).", "r²SCAN optical spectrum in VASP, 4 runs (100 to 103 atoms): 753 to 1,361 s each on 16 vCPUs (AMD EPYC, Intel Xeon).", "melt and quench on the learned potential PET-MAD-S 1.6 (103 atoms): 4,792 s on 4 vCPUs (Intel Xeon).", "r²SCAN response to a field in VASP (again, by damped steps, as the Born charges had missed their sum rule), with no result: 7,841 s on 16 vCPUs (AMD EPYC)."]}